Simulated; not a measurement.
{"formula": "BaCa5Te6", "space_group": "C2/m", "property": "infrared spectrum", "method": {"name": "r²SCAN+rVV10, from the harmonic vibrations at Γ and the Born charges, with the response to a field in r²SCAN", "program": "dft", "known_error": "In our tests of r²SCAN on 200 measured infrared and Raman lines of 41 crystals, half of the frequencies were within 1.6% and nine in ten within 7%, soft ones worst, but no intensity was compared with a measurement."}, "notes": ["By symmetry, the optical modes are 7Ag + 8Bg, seen in Raman spectra alone; and 7Au + 11Bu, seen in infrared spectra alone.", "Only a few kinds of bond are examined in naming a mode's motion, so it may also stretch others.", "The lines are at their harmonic, transverse frequencies. Stability away from Γ wasn't calculated. Intensities are areas, averaged over directions and for a mole of the formula as it's written. A relative one has the largest as 100, and is null where symmetry forbids the line. Brackets give the direction of the field that is absorbed. Only the main shares of the kinetic energy are given.", "The values leave out spin–orbit coupling.", "The remaining notes are on the crystal's structure and ground state.", "The gap in r²SCAN+rVV10 is typically 20 to 30% too narrow, by our tests.", "With spin–orbit coupling a gap in r²SCAN+rVV10 is usually too narrow, so it needn't be nearer the real one than the gap without."], "caution": "Some of these results are doubtful; see the notes after them.", "structure": {"cell": {"a": 7.926, "b": 13.724, "c": 7.918, "beta": 109.57}, "sites": [["Ba", "2a", 0, 0, 0], ["Ca", "2d", 0, 0.5, 0.5], ["Ca", "4g", 0, 0.3323, 0], ["Ca", "4h", 0, 0.1632, 0.5], ["Te", "4i", 0.2622, 0, 0.7416], ["Te", "8j", 0.2391, 0.3257, 0.7414]], "relaxed_in": "r²SCAN+rVV10", "starting_structure": "a calculated one from the Alexandria database"}, "values": {"infrared_active_lines": 18, "strongest_line_cm-1": 152, "its_intensity_km_per_mol": 706, "total_intensity_km_per_mol": 2980, "highest_polar_longitudinal_frequency_cm-1": 225, "lines": [{"frequency_cm-1": 66, "symmetry": "Bu (⊥ b)", "relative_intensity": 2, "raman_active": false, "kinetic_energy": "Te 61%, Ba 33%"}, {"frequency_cm-1": 68, "symmetry": "Bu (⊥ b)", "relative_intensity": 3, "raman_active": false, "kinetic_energy": "Te 62%, Ba 34%"}, {"frequency_cm-1": 69, "symmetry": "Au (∥ b)", "relative_intensity": 2, "raman_active": false, "kinetic_energy": "Te 63%, Ba 29%"}, {"frequency_cm-1": 76, "symmetry": "Bg", "relative_intensity": null, "raman_active": true, "kinetic_energy": "Te 81%, Ca 19%"}, {"frequency_cm-1": 77, "symmetry": "Bg", "relative_intensity": null, "raman_active": true, "kinetic_energy": "Te 93%"}, {"frequency_cm-1": 78, "symmetry": "Ag", "relative_intensity": null, "raman_active": true, "kinetic_energy": "Te 93%"}, {"frequency_cm-1": 80, "symmetry": "Bu (⊥ b)", "relative_intensity": 0, "raman_active": false, "kinetic_energy": "Te 92%"}, {"frequency_cm-1": 81, "symmetry": "Bg", "relative_intensity": null, "raman_active": true, "kinetic_energy": "Te 91%"}, {"frequency_cm-1": 85, "symmetry": "Ag", "relative_intensity": null, "raman_active": true, "kinetic_energy": "Te 93%"}, {"frequency_cm-1": 90, "symmetry": "Au (∥ b)", "relative_intensity": 0, "raman_active": false, "kinetic_energy": "Te 91%"}, {"frequency_cm-1": 95, "symmetry": "Bg", "relative_intensity": null, "raman_active": true, "kinetic_energy": "Te 89%"}, {"frequency_cm-1": 98, "symmetry": "Au (∥ b)", "relative_intensity": 2, "raman_active": false, "kinetic_energy": "Te 92%"}, {"frequency_cm-1": 100, "symmetry": "Ag", "relative_intensity": null, "raman_active": true, "kinetic_energy": "Te 97%"}, {"frequency_cm-1": 111, "symmetry": "Ag", "relative_intensity": null, "raman_active": true, "kinetic_energy": "Te 98%"}, {"frequency_cm-1": 114, "symmetry": "Bu (⊥ b)", "relative_intensity": 5, "raman_active": false, "kinetic_energy": "Ba 47%, Te 34%, Ca 19%"}, {"frequency_cm-1": 116, "symmetry": "Ag", "relative_intensity": null, "raman_active": true, "kinetic_energy": "Te 98%"}, {"frequency_cm-1": 118, "symmetry": "Au (∥ b)", "relative_intensity": 3, "raman_active": false, "kinetic_energy": "Te 36%, Ba 36%, Ca 28%"}, {"frequency_cm-1": 119, "symmetry": "Bu (⊥ b)", "relative_intensity": 9, "raman_active": false, "kinetic_energy": "Ba 45%, Te 42%"}, {"frequency_cm-1": 130, "symmetry": "Bu (⊥ b)", "relative_intensity": 16, "raman_active": false, "kinetic_energy": "Ca 94%", "motion": "stretches Ca–Te"}, {"frequency_cm-1": 136, "symmetry": "Bg", "relative_intensity": null, "raman_active": true, "kinetic_energy": "Ca 90%", "motion": "stretches Ca–Te"}, {"frequency_cm-1": 143, "symmetry": "Au (∥ b)", "relative_intensity": 77, "raman_active": false, "kinetic_energy": "Ca 79%, Te 20%", "motion": "stretches Ca–Te"}, {"frequency_cm-1": 145, "symmetry": "Bu (⊥ b)", "relative_intensity": 94, "raman_active": false, "kinetic_energy": "Ca 80%, Te 18%", "motion": "stretches Ca–Te"}, {"frequency_cm-1": 147, "symmetry": "Bg", "relative_intensity": null, "raman_active": true, "kinetic_energy": "Ca 83%, Te 17%", "motion": "stretches Ca–Te"}, {"frequency_cm-1": 151, "symmetry": "Au (∥ b)", "relative_intensity": 2, "raman_active": false, "kinetic_energy": "Ca 75%, Te 15%", "motion": "stretches Ca–Te"}, {"frequency_cm-1": 152, "symmetry": "Bu (⊥ b)", "relative_intensity": 100, "raman_active": false, "kinetic_energy": "Ca 79%, Te 18%", "motion": "stretches Ca–Te"}, {"frequency_cm-1": 154, "symmetry": "Bg", "relative_intensity": null, "raman_active": true, "kinetic_energy": "Ca 86%", "motion": "stretches Ca–Te"}, {"frequency_cm-1": 157, "symmetry": "Ag", "relative_intensity": null, "raman_active": true, "kinetic_energy": "Ca 85%", "motion": "stretches Ca–Te"}, {"frequency_cm-1": 163, "symmetry": "Bu (⊥ b)", "relative_intensity": 20, "raman_active": false, "kinetic_energy": "Ca 78%", "motion": "stretches Ca–Te"}, {"frequency_cm-1": 172, "symmetry": "Au (∥ b)", "relative_intensity": 54, "raman_active": false, "kinetic_energy": "Ca 87%", "motion": "stretches Ca–Te"}, {"frequency_cm-1": 179, "symmetry": "Bg", "relative_intensity": null, "raman_active": true, "kinetic_energy": "Ca 93%", "motion": "stretches Ca–Te"}, {"frequency_cm-1": 186, "symmetry": "Ag", "relative_intensity": null, "raman_active": true, "kinetic_energy": "Ca 94%", "motion": "stretches Ca–Te"}, {"frequency_cm-1": 190, "symmetry": "Bu (⊥ b)", "relative_intensity": 24, "raman_active": false, "kinetic_energy": "Ca 87%", "motion": "stretches Ca–Te"}, {"frequency_cm-1": 215, "symmetry": "Bu (⊥ b)", "relative_intensity": 9, "raman_active": false, "kinetic_energy": "Ca 96%", "motion": "stretches Ca–Te"}]}, "ground_state": {"method": "r²SCAN+rVV10", "program": "dft", "energy_above_hull_meV_per_atom": 25, "magnetic_order": "none"}, "notes_on_the_results": {"notes": ["The second strongest line, at 145 cm⁻¹, is 94% as strong as the strongest, so a small error could make them change places.", "The Born charges, as means over directions and each element's atoms, are 2.56 for Ba, 2.37 for Ca and −2.40 for Te."]}, "run_times": {"this_property": ["r²SCAN+rVV10 finite-difference Γ-point phonons with their ground state (12 atoms, 36 k-points): 3.2 min on 16 vCPUs (Intel Xeon).", "r²SCAN DFPT permittivity and Born charges with their ground state (12 atoms, 36 k-points, further k-points of its own for the field's response): 49 s on 16 vCPUs (AMD EPYC).", "Together these used 64 vCPU-minutes."]}}